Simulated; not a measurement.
{"material": "amorphous As₃₂In₅Se₆₃", "family": "infrared chalcogenide glasses", "design": {"base": "Se", "second": "In", "second_percent": 5, "third": "As", "third_percent": 32, "fourth": null, "fourth_percent": 0}, "nominal_atomic_percent": {"As": 32.0, "In": 5.0, "Se": 63.0}, "method": "One cell of this glass, which learned potentials quenched from the melt and DFT then relaxed. One cell's values scatter about the glass's. The melts were cooled under a load, which was chosen to bring six trial glasses near their measured densities. So fast a quench leaves more disorder than a real glass has, and the composition may really crystallise or unmix. VASP then calculated the cells in r²SCAN+rVV10 at one k-point, without spin. A cell counts as relaxed if no force is over 0.15 eV/Å. A learned potential proposes how the ions follow a strain or a field, and directions in which it slides are pinned. That can leave one cell's modulus a fifth too high. The moduli are Voigt's averages, an upper bound. Neighbours are counted within 0.4 Å of the sum of their covalent radii but not across four-membered rings, and their means are over the atoms. The mean bond length averages each kind of bond's median. The formation energy is from the elements' crystals and molecules, whose runs had their own cutoff and k-meshes, with no correction. The electrons' responses are plain r²SCAN's. The spectrum is of independent electrons on a finer mesh, with the empty bands raised by HSE06's shift. Tauc's line is fitted where α is 100,000 to 400,000 per cm. The index is at 1550 nm, from that spectrum alone. The index leaves out the defects' absorption, below the Tauc gap or under 0.25 eV in r²SCAN. A nearly gapless cell's index can be a fifth from the others'.", "check_against_measurements": {"summary": "Against measurements on chalcogenide films and glasses, this method's mean error, and its root-mean-square error in a change, were: density 3% low and 4% (32 cases, and 1 with no value); Young's modulus 14% low and 20% (32 cases); index 7% high and 11% (18 cases); dielectric constant κ 4% high and 24% (8 cases, and 2 with no value); Tauc gap 22% low and 29% (27 cases). Over amorphous materials of all sorts, they were 1% high and 2% for 50 bond lengths, and 1% high and 13% for 53 coordination numbers. Between like materials the Tauc gap did no better than predicting no change. There were too few cases to judge dielectric constant κ. No formation energy or thermal conductivity was compared.", "properties": {"density": {"bar": "met", "least_change_taken_as_resolved": "10%"}, "Young's modulus": {"bar": "missed, with an error in a change of 20%, against a bar of 13% and 44% for predicting no change", "least_change_taken_as_resolved": "22%"}, "refractive index": {"bar": "missed, with an error in a change of 11%, against a bar of 3.5% and 22% for predicting no change", "least_change_taken_as_resolved": "13%"}, "mean bond length": {"bar": "missed, with an error in a change of 2.7% among films, against a bar of 2% and 22% for predicting no change", "least_change_taken_as_resolved": "4%"}, "mean coordination number": {"bar": "missed, with an error in a change of 13% (15% among films), against a bar of 10% and 69% for predicting no change", "least_change_taken_as_resolved": "17%"}}, "failed": {"Tauc gap, between like materials": "an error in a change of 29%, against a bar of 9% and 24% for predicting no change"}}, "atoms_in_the_cell": {"As": 31, "In": 5, "Se": 61}, "density_g_per_cm3": 4.542, "youngs_modulus_gpa": 17.108, "mean_coordination": 2.536, "mean_bond_length_angstrom": 2.473, "formation_energy_ev_per_atom": -0.094, "static_dielectric_constant": 12.263, "refractive_index": 2.861, "tauc_gap_ev": 1.564, "bulk_modulus_gpa": 14.207, "shear_modulus_gpa": 6.583, "electronic_dielectric_constant": 7.788, "hse06_gap_between_levels_at_gamma_ev": 1.3, "failures": [], "structure_from_the_learned_potential": {"cubic_cell_side_angstrom": 14.065, "positions_angstrom": {"As": [[13.9, 1.794, 3.215], [5.465, 4.167, 1.834], [8.54, 11.698, 0.153], [10.81, 1.472, 9.397], [2.599, 11.197, 11.024], [3.165, 6.886, 1.366], [11.743, 10.798, 12.677], [12.523, 2.322, 12.144], [12.738, 4.207, 5.267], [3.512, 0.481, 13.281], [1.006, 4.275, 7.674], [5.772, 12.09, 9.051], [9.692, 5.546, 1.852], [5.61, 7.907, 6.283], [9.266, 9.705, 6.628], [4.143, 5.428, 8.329], [3.803, 0.615, 8.411], [13.403, 11.588, 7.604], [11.254, 7.554, 4.631], [12.572, 0.858, 1.369], [12.639, 11.733, 1.964], [9.55, 3.859, 12.478], [8.983, 1.15, 0.552], [5.343, 10.533, 13.704], [6.711, 3.051, 9.0], [4.077, 3.201, 10.687], [0.333, 10.726, 4.436], [6.467, 8.784, 10.63], [12.536, 5.689, 11.235], [0.978, 8.982, 13.455], [8.237, 0.578, 7.243]], "In": [[13.717, 1.172, 6.592], [4.411, 12.829, 1.923], [13.726, 9.147, 9.837], [7.598, 6.78, 13.197], [1.962, 5.106, 4.214]], "Se": [[7.025, 9.391, 7.61], [1.059, 13.155, 6.886], [9.251, 13.235, 1.893], [4.382, 4.822, 5.278], [2.144, 8.799, 11.261], [0.042, 1.671, 13.783], [6.999, 11.12, 10.882], [0.056, 3.871, 11.296], [5.79, 11.529, 5.408], [1.266, 6.643, 13.891], [13.382, 6.564, 9.23], [3.583, 11.066, 8.802], [5.238, 2.193, 7.271], [4.58, 9.543, 4.818], [7.543, 2.656, 4.162], [11.18, 9.94, 9.351], [3.427, 10.521, 1.054], [5.772, 5.767, 3.64], [0.182, 6.051, 6.074], [10.447, 5.816, 13.644], [10.795, 2.469, 1.46], [12.661, 0.466, 10.543], [4.363, 13.101, 4.497], [12.023, 1.341, 4.63], [0.777, 9.682, 7.508], [7.208, 4.334, 12.418], [8.647, 8.218, 11.348], [12.259, 11.174, 5.43], [10.554, 8.173, 7.927], [8.369, 0.576, 4.78], [5.43, 2.125, 3.107], [6.913, 10.508, 1.496], [3.723, 2.885, 13.003], [8.923, 0.921, 10.965], [0.566, 12.682, 2.993], [10.435, 4.709, 10.371], [7.793, 7.03, 1.702], [5.189, 0.032, 10.306], [1.767, 2.765, 5.926], [2.132, 7.608, 3.35], [10.311, 10.068, 0.436], [0.332, 11.749, 10.6], [3.897, 7.783, 8.016], [6.531, 5.436, 8.633], [3.365, 5.47, 10.675], [10.136, 0.048, 12.776], [13.481, 12.009, 13.795], [5.243, 8.197, 12.856], [8.98, 8.422, 4.625], [12.913, 3.255, 8.011], [2.248, 1.973, 9.687], [13.544, 9.522, 2.493], [8.691, 2.895, 7.565], [2.768, 0.832, 1.478], [13.611, 4.243, 2.858], [3.03, 4.424, 1.694], [5.726, 13.761, 13.909], [11.457, 7.147, 2.275], [10.586, 5.327, 5.314], [10.485, 13.772, 7.753], [12.771, 8.586, 12.639]]}}, "structure_relaxed_by_dft": {"cubic_cell_side_angstrom": 14.129, "positions_angstrom": {"As": [[14.004, 1.766, 3.203], [5.462, 4.238, 1.896], [8.608, 11.75, 0.134], [10.797, 1.54, 9.51], [2.792, 11.18, 11.084], [3.208, 7.018, 1.467], [11.881, 10.923, 12.717], [12.603, 2.44, 12.19], [12.693, 4.186, 5.291], [3.484, 0.379, 13.335], [0.913, 4.111, 7.697], [5.831, 12.153, 9.099], [9.743, 5.459, 1.945], [5.589, 7.968, 6.323], [9.119, 10.05, 6.476], [4.072, 5.438, 8.417], [3.709, 0.571, 8.439], [13.485, 11.184, 7.329], [11.284, 7.55, 4.651], [12.708, 0.868, 1.294], [12.721, 11.911, 1.901], [9.542, 3.85, 12.552], [9.042, 1.168, 0.474], [5.43, 10.525, 13.806], [6.616, 2.976, 9.049], [4.022, 3.133, 10.746], [0.477, 10.58, 4.177], [6.639, 8.828, 10.761], [12.437, 5.811, 11.234], [1.068, 9.14, 13.567], [8.371, 0.616, 7.138]], "In": [[13.312, 1.09, 6.684], [4.394, 12.843, 1.972], [14.099, 9.118, 10.073], [7.851, 6.877, 13.343], [1.885, 5.104, 4.179]], "Se": [[7.093, 9.368, 7.678], [0.609, 13.164, 7.44], [9.173, 13.325, 1.863], [4.235, 4.784, 5.347], [2.369, 8.773, 11.406], [0.102, 1.808, 13.795], [7.024, 11.2, 10.985], [14.119, 4.057, 11.286], [5.857, 11.586, 5.457], [1.232, 6.818, 0.003], [13.174, 6.815, 9.219], [3.679, 11.088, 8.824], [5.152, 2.145, 7.313], [4.578, 9.627, 4.874], [7.493, 2.824, 4.197], [11.638, 10.632, 8.971], [3.54, 10.414, 1.155], [5.686, 5.772, 3.787], [0.123, 5.94, 6.105], [10.545, 5.732, 13.775], [10.88, 2.417, 1.438], [12.729, 0.566, 10.611], [4.436, 13.187, 4.548], [12.018, 1.264, 4.462], [0.923, 9.488, 7.515], [7.256, 4.453, 12.546], [8.856, 8.402, 11.497], [12.393, 10.992, 5.273], [10.711, 8.82, 7.879], [8.566, 0.822, 4.683], [5.409, 2.139, 3.082], [7.027, 10.523, 1.511], [3.739, 2.768, 13.08], [8.924, 0.753, 10.988], [0.719, 12.64, 2.983], [10.414, 4.736, 10.414], [7.893, 6.998, 1.808], [5.095, 14.117, 10.342], [1.521, 2.493, 6.005], [2.197, 7.666, 3.499], [10.498, 10.218, 0.454], [0.496, 11.692, 10.742], [3.957, 7.838, 8.159], [6.456, 5.375, 8.652], [3.36, 5.421, 10.792], [10.199, 0.012, 12.81], [13.612, 12.165, 13.811], [5.441, 8.168, 12.936], [9.047, 8.572, 4.578], [12.782, 3.314, 8.044], [2.162, 1.924, 9.735], [13.485, 9.588, 2.316], [8.667, 2.907, 7.658], [2.767, 0.798, 1.481], [13.691, 4.21, 2.87], [3.028, 4.525, 1.648], [5.697, 13.686, 13.954], [11.52, 7.074, 2.313], [10.554, 5.353, 5.346], [10.679, 13.988, 7.711], [12.92, 8.682, 12.705]]}}, "run_times": ["melt and quench on a learned NEP in LAMMPS, and an anneal on PET-MAD-S 1.6, 6 runs (97 to 103 atoms): 1,150 to 1,282 s each on 4 vCPUs (AMD EPYC).", "r²SCAN+rVV10 relaxation in VASP, 6 runs (97 to 103 atoms): 734 to 3,332 s each on 16 vCPUs (AMD EPYC, Intel Xeon).", "r²SCAN response to a field in VASP, 2 runs (97 atoms): 1,109 to 2,895 s each on 16 vCPUs (AMD EPYC, Intel Xeon).", "r²SCAN+rVV10 force constants in VASP, 2 runs (97 atoms): 423 to 739 s each on 16 vCPUs (AMD EPYC, Intel Xeon).", "r²SCAN+rVV10 elastic constants in VASP, 6 runs (97 to 103 atoms): 817 to 1,204 s each on 16 vCPUs (AMD EPYC, Intel Xeon).", "HSE06 levels in VASP, 4 runs (97 to 103 atoms): 222 to 1,426 s each on 16 vCPUs (AMD EPYC, Intel Xeon).", "r²SCAN optical spectrum in VASP, 4 runs (97 to 103 atoms): 452 to 790 s each on 16 vCPUs (AMD EPYC).", "r²SCAN response to a field in VASP, with no result, 2 runs: 93 to 125 s each on 16 vCPUs (AMD EPYC)."]}